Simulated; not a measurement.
{"formula": "V5Mo7", "space_group": "C2/m", "property": "plasma frequency and Fermi velocity", "method": {"name": "r²SCAN", "program": "The DFT code and BoltzTraP2 26.3.1", "known_error": "In our tests on 28 metals, its plasma frequencies missed the measured ones by 13% in the median and were mostly too high, most of all in the magnets Fe and FeSn, at 1.7 and 2.6 times the measured."}, "notes": ["BoltzTraP2 interpolated the bands from 6741 irreducible k-points. The sums over the Fermi surface are at 300 K, without spin–orbit coupling. The plasma frequency is Drude's, unscreened. All electrons are taken to have one mean free path λ, which isn't calculated. Correlations that make electrons heavier are left out."], "values": {"plasma_frequency_eV": 6.59, "rms_fermi_velocity_1e5_m_per_s": 6.59, "resistivity_times_mean_free_path_1e-16_ohm_m2": 7.91, "lowest_plasma_frequency_eV": 6.24, "highest_plasma_frequency_eV": 7.07, "resistivity_times_mean_free_path_along_best_axis_1e-16_ohm_m2": 6.89, "resistivity_times_mean_free_path_along_worst_axis_1e-16_ohm_m2": 8.93}, "structure": {"cell": {"a": 12.985, "b": 3.077, "c": 8.747, "beta": 90.04}, "sites": [["V", "2a", 0, 0, 0], ["V", "4i", 0.1666, 0, 0.7477], ["V", "4i", 0.3317, 0, 0.5], ["Mo", "2c", 0, 0, 0.5], ["Mo", "4i", 0.1684, 0, 0.2526], ["Mo", "4i", 0.334, 0, 0.0001], ["Mo", "4i", 0.4982, 0, 0.2504]], "relaxed_in": "r²SCAN", "starting_structure": "a calculated one from the Alexandria database"}, "ground_state": {"method": "r²SCAN", "program": "dft", "energy_above_hull_meV_per_atom": 17, "magnetic_order": "none"}, "notes_on_the_results": {"notes": ["The plasma frequency is 7.07 eV along b, 6.43 at 2° from the normal to the bc plane and 6.24 at 2° from c, with a root mean square of 6.59. On their own k-mesh, these sums have 0.56 states per eV and atom at the Fermi level.", "The resistivity times λ is 6.89 × 10⁻¹⁶ Ω m² along b, 8.19 at 9° from the normal to the bc plane and 8.93 at 9° from c, with a harmonic mean of 7.91."]}, "run_times": {"this_property": ["r²SCAN single point with band energies, 17 runs (12 atoms, 270 k-points): from 12 s (bands at 128 k-points) to 34 s (bands at 963 k-points) on 16 vCPUs (AMD EPYC), summing to 7.7 min.", "BoltzTraP2, band interpolation and Boltzmann transport, 4 runs (12 atoms): from 9 s (11 bands, 128 irreducible k-points) to 35 s (12 bands, 2,431 irreducible k-points) on 4 vCPUs, summing to 68 s.", "BoltzTraP2, band interpolation and Boltzmann transport (12 atoms, 12 bands, 6,741 irreducible k-points): 2.5 min on 32 vCPUs (AMD EPYC).", "Together these used 3.4 vCPU-hours."]}}